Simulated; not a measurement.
{"formula": "YMn2SiN", "space_group": "Cmcm", "property": "vacancy", "of": {"defect": "Mn vacancy", "charge": 0}, "method": {"name": "r²SCAN supercell, relaxed in a fixed cell", "program": "dft", "known_error": "In 25 pure metals the vacancy's energy was 0.3 eV from the measured one on average and up to 1.1 eV off; no alloy or metallic compound was checked, and of magnetic compounds only two oxides, whose O vacancies were 0.3 and 0.9 eV too high."}, "notes": ["It is in an antiferromagnetic supercell of 80 atoms that repeats every 10.0 Å.", "In the compound the chemical potential of Mn is at most its element's, and wherever it is lower, the vacancy costs less by as much.", "The remaining notes are on the crystal's structure and ground state.", "r²SCAN can give a metal moments that are too large, or that the real one lacks, and can choose the wrong order."], "structure": {"cell": {"a": 3.497, "b": 11.38, "c": 7.136}, "sites": [["Y", "4c", 0, 0.4641, 0.25], ["Mn", "8f", 0, 0.1616, 0.0518], ["Si", "4c", 0, 0.7375, 0.25], ["N", "4a", 0, 0, 0]], "relaxed_in": "r²SCAN", "starting_structure": "a calculated one from the Alexandria database"}, "values": {"formation_energy_with_its_atom_put_in_its_element_eV": 2.04, "the_same_with_no_atom_moved_eV": 2.33, "element_as": "antiferromagnetic δ-Mn (space group Im-3m, lower in r²SCAN than its usual form)", "change_of_net_moment_muB": 4.0}, "ground_state": {"method": "r²SCAN", "program": "dft", "energy_above_hull_meV_per_atom": 88, "magnetic_order": "antiferromagnetic"}, "notes_on_the_results": {"notes": ["Relaxing moves the nearest atom, N, by 0.12 Å outwards.", "A learned potential (PET-OMat) gave DFT its first guess, and found no other low minimum by pushing the atoms around this vacancy."]}, "run_times": {"this_property": ["The learned potential PET-OMat, relaxations of a supercell with a vacancy (79 atoms, 1 defect position): 34 s on 16 vCPUs (AMD EPYC).", "r²SCAN relaxation in a fixed cell, 2 runs (16 k-points, spin-polarised): 76 s (80 atoms, 4 steps) and 2.8 min (79 atoms, 5 steps) on 16 vCPUs.", "r²SCAN single point, 3 runs (spin-polarised): from 33 s (20 atoms, 576 k-points) to 5.2 min (79 atoms, 144 k-points) on 16 vCPUs, summing to 7.2 min.", "r²SCAN single point (20 atoms, 64 k-points, spin-polarised): 34 s on 4 vCPUs (Intel Xeon).", "Together these used 3.2 vCPU-hours.", "Its runs, timed or not, include those on the perfect crystal, but not any shared ones behind its element's energy."]}}